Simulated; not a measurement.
{"formula": "K3NS2O6·H2O", "space_group": "P-1", "property": "a calculation that gave no result", "of": {"calculation": "Bader's analysis"}, "method": {"name": "Bader's analysis, for the crystal as relaxed in r²SCAN", "program": "dft"}, "notes": ["The remaining notes are on the crystal's structure and ground state.", "The gap in r²SCAN is typically 20 to 30% too narrow, by our tests."], "structure": {"cell": {"a": 6.727, "b": 7.881, "c": 8.194, "alpha": 98.49, "beta": 91.01, "gamma": 103.4}, "sites": [["K", "2i", 0.1692, 0.169, 0.4255], ["K", "2i", 0.1839, 0.5537, 0.7601], ["K", "2i", 0.2965, 0.1516, 0.9342], ["N", "2i", 0.2525, 0.6229, 0.1243], ["H", "2i", 0.2719, 0.7962, 0.5253], ["H", "2i", 0.4048, 0.9503, 0.6507], ["S", "2i", 0.1842, 0.8066, 0.1475], ["S", "2i", 0.3547, 0.5611, 0.2777], ["O", "2i", 0.0239, 0.808, 0.2686], ["O", "2i", 0.103, 0.8163, 0.9823], ["O", "2i", 0.2162, 0.5541, 0.4167], ["O", "2i", 0.2652, 0.897, 0.6075], ["O", "2i", 0.3609, 0.9587, 0.1999], ["O", "2i", 0.3805, 0.3838, 0.2141], ["O", "2i", 0.4458, 0.317, 0.6698]], "relaxed_in": "r²SCAN", "starting_structure": "a measured one from the Crystallography Open Database"}, "ground_state": {"method": "r²SCAN", "program": "dft", "energy_above_hull_meV_per_atom": 92, "magnetic_order": "none"}, "notes_on_the_results": {"notes": ["The DFT code has no result, since this run didn't finish."]}, "run_times": {"this_calculation": ["r²SCAN single point with Bader charges, stopped by an error, 3 runs (30 atoms, 96 k-points): 2.0 to 3.4 min each on 16 vCPUs (AMD EPYC), summing to 8.2 min."]}}